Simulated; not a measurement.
{"reaction": "MgBr2 → MgBr + Br", "what": "Loss of Br from magnesium dibromide as a radical, in the gas", "about": "Each species is calculated as one uncharged molecule in vacuum, in its lowest form found, whatever its form in a real solid, liquid or vapour. Molecules are chosen to fill series, and some have never been made.", "series": ["Loss of Br from MBr2 as a radical, in the gas", "Loss of X from MgX2 as a radical, in the gas", "Loss of Br from MgBrZ as a radical, in the gas"], "method": {"program": "Our DFT code, in Gaussian basis sets, with all electrons and scalar relativity (X2C).", "structures": "Shapes, conformers and spins were searched with the learned potential OrbMol-v2. The lowest few of each spin were then relaxed in PBE0-D3(BJ), which also gave the harmonic vibrations. That used x2c-TZVPPall on C and H, and the energies' basis on other atoms.", "energies": "Single points on those structures, each with a search for lower electronic states, in x2c-TZVPPall (quadruple zeta from K on) with added diffuse functions, and with no counterpoise correction. Open shells are unrestricted, and so is a singlet where that lowers it. Each species has the spin that is lowest in ωB97M-V, which is the main method. ωB97M(2) is a double hybrid.", "CCSD(T)": "On restricted Hartree–Fock orbitals, in x2c-TZVPPall, plus MP2's change on going to x2c-QZVPPall with added diffuse functions. Hf to Hg instead have cc-pwCVTZ-PP and cc-pwCVQZ-PP, with core potentials. The valence is correlated, with any shells just under it, and the rest is frozen. It isn't extrapolated to a complete basis.", "ωB97M-V in PySCF": "A repeat in a second code, PySCF, on the same structures, in def2-TZVPPD, which has core potentials beyond Kr and otherwise no relativity.", "thermal_terms": "An ideal gas at 1 bar, of rigid rotors with PBE0-D3(BJ)'s unscaled harmonic vibrations. The entropy of modes under about 100 cm⁻¹ is damped by Grimme's formula. Only one conformer counts, so entropies and free energies of floppy molecules are rough. All the methods share these terms, and the spin–orbit shift.", "charges_and_bond_orders": "Intrinsic charges and spin populations come from our DFT code's own form of intrinsic atomic orbitals, and bond orders are Wiberg–Mayer indices in similar orbitals.", "spin_orbit_coupling": "Only degenerate radicals' first-order lowering is counted, from their PBE0 orbitals, or for a free atom from our DFT code's built-in PBE atom."}, "check_against_measurements": "This reaction counts as unchecked, as the check had too few cases like it. On 36 measured main-group bond enthalpies (nearly all to H, halogens or alkyls, and none of them to Ga or In), ωB97M-V is off by a mean of 10 kJ/mol (3.1%), and passes the marks that were set beforehand.", "check_of_the_search": "Of 139 random reactions that were searched again, with 2.5 times the effort and other random starts, 0 of 263 species and 2 of 32 saddles came out over 4 kJ/mol lower. The largest fall in a barrier was 41 kJ/mol (13%). The reaction enthalpies moved by a mean of 0.1 kJ/mol (0.04%). That leaves out 1 whose repeat hadn't ended.", "products_less_reactants": {"enthalpy_at_298_K_kJ_per_mol": {"ωB97M-V": 396.4, "PBE0-D3(BJ)": 387.7, "r²SCAN-D4": 395.3, "ωB97M(2)": 388.9, "CCSD(T)": 397.0, "ωB97M-V in PySCF": 398.9}, "agreement": "The 6 values agree on its sign. They span 11 kJ/mol, or 3% of ωB97M-V's.", "its_parts_kJ_per_mol": {"ωB97M-V electronic energy": 413.9, "spin–orbit shift": -15.4, "PBE0-D3(BJ) zero-point energy": -3.3, "heating to 298 K": 1.2}, "PBE0-D3(BJ)_entropy_at_298_K_J_per_mol_K": 128, "ωB97M-V_Gibbs_energy_at_1_bar_kJ_per_mol": {"298 K": 358, "500 K": 331, "700 K": 304}, "D3(BJ)_dispersion's_part_of_PBE0's_value_kJ_per_mol": 2.7}, "the_broken_bond_in_PBE0-D3(BJ)": {"ligand": "Br", "distances_Å": {"Mg–Br": 2.314}, "bond_order": 0.43, "relaxed_force_constant_N_per_m": 178, "ligand's_intrinsic_charge_e": -0.77, "ligand's_Bader_charge_e": -0.83, "electronic_energy_to_part_the_unrelaxed_fragments_kJ_per_mol": 405, "their_relaxation_afterwards_kJ_per_mol": {"the rest": -1, "the ligand": 0}}, "ceilings_on_the_rate": {"method": "A rough ceiling, as no path was searched: the equilibrium constant, times the rate at which the two products would rejoin if every collision of hard spheres 5 Å across did so, and at most kT/h. A barrier to rejoining, a change of spin or the need to line up makes the real rate lower, perhaps by powers of ten. It's the forward rate alone, in the high-pressure limit, so a small molecule at a reactor's pressure can be far slower, and a surface far faster. The rates aren't checked against measurements, and an error of 10 kJ/mol changes one 8-fold at 300 °C. The methods share their entropies, whose error can be tenfold too, and isn't in the spread.", "200 °C": {"log10_of_the_rate_per_s": {"ωB97M-V": -27.2, "PBE0-D3(BJ)": -26.2, "r²SCAN-D4": -27.1, "ωB97M(2)": -26.4, "CCSD(T)": -27.3}, "spread_across_methods_in_powers_of_ten": 1.0, "in_ωB97M-V": {"set_by": "the products' parting", "ΔH_kJ_per_mol": 396, "log10_of_the_prefactor_of_exp(−ΔH/RT)_per_s": 16.5}}, "300 °C": {"log10_of_the_rate_per_s": {"ωB97M-V": -19.6, "PBE0-D3(BJ)": -18.8, "r²SCAN-D4": -19.5, "ωB97M(2)": -18.9, "CCSD(T)": -19.6}, "spread_across_methods_in_powers_of_ten": 0.8, "in_ωB97M-V": {"set_by": "the products' parting", "ΔH_kJ_per_mol": 396, "log10_of_the_prefactor_of_exp(−ΔH/RT)_per_s": 16.5}}, "400 °C": {"log10_of_the_rate_per_s": {"ωB97M-V": -14.2, "PBE0-D3(BJ)": -13.5, "r²SCAN-D4": -14.1, "ωB97M(2)": -13.6, "CCSD(T)": -14.3}, "spread_across_methods_in_powers_of_ten": 0.7, "in_ωB97M-V": {"set_by": "the products' parting", "ΔH_kJ_per_mol": 395, "log10_of_the_prefactor_of_exp(−ΔH/RT)_per_s": 16.5}}}, "species": [{"species": "MgBr2", "name": "magnesium dibromide", "formula": "Br2Mg", "spin": "singlet", "starts_relaxed": {"by the learned potential": 8, "by DFT, until clearly higher": 3}, "in_PBE0-D3(BJ)": {"bonds_to_the_centre": [{"ligand": "Br", "count": 2, "distances_Å": {"Mg–Br": 2.314}, "bond_order": 0.43, "relaxed_force_constant_N_per_m": 178, "ligand's_intrinsic_charge_e": -0.77}], "angles_degrees": {"Br–Mg–Br": [180]}, "centre's_charge_e": {"intrinsic": 1.53, "Bader": 1.66}, "dipole_moment_D": 0.0, "highest_filled_level_eV": -8.43, "orbital_gap_eV": 6.54, "zero_point_energy_kJ_per_mol": 5.4, "entropy_at_298_K_J_per_mol_K": 292, "strongest_harmonic_infrared_bands_[cm⁻¹,km/mol]": [[527, 135]], "atoms_Å": "Mg 0.000 0.000 0.000; Br -1.940 0.493 1.162; Br 1.940 -0.493 -1.162"}}, {"species": "MgBr", "name": "magnesium monobromide", "formula": "BrMg", "spin": "doublet", "⟨S²⟩_in_ωB97M-V": 0.751, "starts_relaxed": {"by the learned potential": 8, "by DFT, until clearly higher": 1}, "in_PBE0-D3(BJ)": {"bonds_to_the_centre": [{"ligand": "Br", "count": 1, "distances_Å": {"Mg–Br": 2.363}, "bond_order": 0.39, "relaxed_force_constant_N_per_m": 145, "ligand's_intrinsic_charge_e": -0.85}], "centre's_charge_e": {"intrinsic": 0.85, "Bader": 0.85}, "centre's_intrinsic_spin_population": 0.85, "dipole_moment_D": 3.36, "highest_filled_level_eV": -5.75, "orbital_gap_eV": 2.86, "zero_point_energy_kJ_per_mol": 2.2, "entropy_at_298_K_J_per_mol_K": 245, "strongest_harmonic_infrared_bands_[cm⁻¹,km/mol]": [[363, 54]], "atoms_Å": "Mg 0.000 0.000 0.000; Br 0.041 0.828 2.212"}}, {"species": "Br", "name": "bromine atom", "formula": "Br", "smiles": "[Br]", "spin": "doublet", "⟨S²⟩_in_ωB97M-V": 0.752}], "run_times": ["search over shapes, conformers and spins, with the learned potential OrbMol-v2, 2 runs (2 to 3 atoms): 10 to 18 s each on 4 vCPUs (AMD EPYC, Intel Xeon).", "PBE0-D3(BJ) relaxations and vibrations, in our DFT code, 3 runs (1 to 3 atoms): 7 to 93 s each on 4 vCPUs (AMD EPYC, Intel Xeon).", "single points in four functionals, with PBE0's charges and bond orders, in our DFT code, 3 runs (1 to 3 atoms): 8 to 54 s each on 4 vCPUs (AMD EPYC, Intel Xeon).", "CCSD(T) in a triple-zeta basis, and MP2 in a quadruple-zeta one, in our DFT code (3 atoms): 10 s on 8 vCPUs (AMD EPYC).", "CCSD(T) in a triple-zeta basis, and MP2 in a quadruple-zeta one, in our DFT code, 2 runs (1 to 2 atoms): 4 to 10 s each on 4 vCPUs (AMD EPYC).", "PBE0-D3(BJ) single points of the two unrelaxed fragments, in our DFT code (2 atoms): 5 s on 4 vCPUs (AMD EPYC)."]}